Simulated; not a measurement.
{"formula": "Sr2MnTiO6", "space_group": "P4/mmm", "property": "magnetic ordering temperature, exchange couplings and magnons", "method": {"name": "r²SCAN linear response, with a classical Monte Carlo", "program": "The DFT code and UppASD 6.0.2"}, "notes": ["The spins are turned slightly, with all the electrons free to relax, and the energy is mapped on E = −Σ J e·e over pairs of unit vectors, so a positive J favours parallel spins.", "The magnons are from linear spin-wave theory without anisotropy.", "The response leaves out the U with which the crystal was relaxed.", "The Curie–Weiss temperature is much rougher than an ordering temperature, and can have the wrong sign where couplings compete.", "A coupling's neighbours are the number of such pairs that an atom of its first site has, on average.", "With the same couplings, quantum spins S would have mean-field and Curie–Weiss temperatures (S + 1)/S times as large as these classical ones.", "The remaining notes are on the crystal's structure and ground state.", "In our tests on oxides, the gap in r²SCAN with a U missed measured ones by 0.5 eV on average, and was about as often too wide as too narrow.", "r²SCAN+U can choose the wrong magnetic order, or give one to a crystal that really has none."], "caution": "Some of these results are doubtful; see the notes after them.", "values": {"neel_temperature_K": 89, "mean_field_temperature_K": 206, "curie_weiss_temperature_K": -268, "model_keeps_the_order": true, "magnon_bandwidth_meV": 35, "fastest_magnon_speed_km_per_s": 14, "slowest_magnon_speed_km_per_s": 3.1, "mean_spins_with_what_they_induce_μB": {"Mn": 2.95}, "chief_couplings": [{"pair": "Mn–Mn", "distance_Å": 3.86, "neighbours": 4, "spins": "opposed", "J_meV": -15.1}, {"pair": "Mn–Mn", "distance_Å": 5.46, "neighbours": 4, "spins": "parallel", "J_meV": -1.2}, {"pair": "Mn–Mn", "distance_Å": 7.7, "neighbours": 2, "spins": "opposed", "J_meV": -0.42}, {"pair": "Mn–Mn", "distance_Å": 7.72, "neighbours": 4, "spins": "parallel", "J_meV": -0.6}]}, "structure": {"cell": {"a": 3.859, "c": 7.701}, "sites": [["Sr", "2g", 0, 0, 0.2441], ["Mn", "1c", 0.5, 0.5, 0], ["Ti", "1d", 0.5, 0.5, 0.5], ["O", "2e", 0, 0.5, 0.5], ["O", "2f", 0, 0.5, 0], ["O", "2h", 0.5, 0.5, 0.2444]], "relaxed_in": "r²SCAN+U (U = 1.7 eV on Mn and 1.4 eV on Ti)", "starting_structure": "a calculated one from the Materials Project"}, "ground_state": {"method": "r²SCAN+U", "program": "dft", "energy_above_hull_meV_per_atom": 21, "magnetic_order": "antiferromagnetic"}, "notes_on_the_results": {"notes": ["In this calculation it is an insulator.", "All of one atom's couplings add up to: Mn +53.2 meV. In such a sum each counts as positive where it favours this order. The model fades them out between 7 and 14 Å, and each sum is of the faded ones, though the chief couplings are given whole. In the model, parallel spins lie 61 meV per spin above this order, with the structure held.", "In the model this order is stable against every small turn, so no spiral, canting or other order lies lower.", "In one direction its order has next to no stiffness, since its layers or chains are hardly coupled or since couplings cancel, and a lone layer or chain of such spins never quite orders. So the Monte Carlo's figure is only an estimate: the temperature at which the order spreads across the finite sample that was simulated, or across one of its layers. Whether and where the real crystal orders would depend on its anisotropy and on quantum fluctuations, which are left out.", "The response is on a k-mesh of 147 points, with a smearing of 0.05 eV.", "For Cr, Mn, Fe and Ni, r²SCAN's couplings are usually too strong (judging by Alaei et al., arXiv:2504.15764). Classical spins order too low, which partly hides that in the temperature.", "The remaining notes are on the crystal's structure and ground state.", "The crystal lies 21 meV per atom above another structure of this formula, one from the Materials Project in space group Fm-3m."]}, "run_times": {"this_property": ["r²SCAN single point (20 atoms, 75 k-points, spin-polarised, light settings): 15 s on 4 vCPUs (Intel Xeon).", "r²SCAN single point with exchange couplings (20 atoms, 147 k-points, spin-polarised): 2.6 min on 16 vCPUs (Intel Xeon).", "UppASD, classical Heisenberg Monte Carlo temperature scan with the model's ground state and spin waves (2 spins and 102 couplings per cell, supercells of some thousands of spins): 1.9 min on 2 vCPUs (Intel Xeon).", "Together these used 47 vCPU-minutes."]}}